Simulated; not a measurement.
{"formula": "BeCdGe2As4", "space_group": "I-4", "property": "shifts of the vibrations at Γ with pressure", "method": {"name": "harmonic modes at Γ, from force constants by perturbation theory in r²SCAN, in cells with 2% less and more volume, with the shape and atoms relaxed", "program": "The DFT code, with our own scripts for the modes and their slopes", "known_error": "In our tests on 14 insulators without moments, half of 62 measured slopes, all under 10 cm⁻¹ per GPa, were met within 0.4, and nine in ten within 1.1."}, "notes": ["A Grüneisen parameter is −d ln ν/d ln V, and a slope is that times the frequency over the bulk modulus, both at zero pressure and 0 K.", "In our tests, two codes' Grüneisen parameters differed by up to 0.15 for lines above 170 cm⁻¹, and mostly by up to 0.4 for those from 90 to 150, and none under 90 was compared. For a line near 90 cm⁻¹ that pressure softens fast, they were −5.9 and −4.4.", "Polar modes are taken at their transverse frequencies."], "values": {"highest_mode_slope_cm-1_per_GPa": 11.4, "highest_mode_gruneisen_parameter": 1.65, "least_gruneisen_parameter_of_modes_from_50_cm-1": -1.0, "modes": [{"frequency_cm-1": 71, "symmetry": "E", "allowed_in": "Raman and infrared", "gruneisen_parameter": -1.0, "slope_cm-1_per_GPa": -1.1, "kinetic_energy_and_motion": "As 44%, Cd 38%, Ge 16%"}, {"frequency_cm-1": 85, "symmetry": "B", "allowed_in": "Raman and infrared", "gruneisen_parameter": 0.3, "slope_cm-1_per_GPa": 0.4, "kinetic_energy_and_motion": "Cd 52%, As 28%, Ge 21%"}, {"frequency_cm-1": 116, "symmetry": "E", "allowed_in": "Raman and infrared", "gruneisen_parameter": 0.0, "slope_cm-1_per_GPa": -0.1, "kinetic_energy_and_motion": "As 52%, Ge 39%"}, {"frequency_cm-1": 133, "symmetry": "B", "allowed_in": "Raman and infrared", "gruneisen_parameter": -0.1, "slope_cm-1_per_GPa": -0.2, "kinetic_energy_and_motion": "As 56%, Ge 38%"}, {"frequency_cm-1": 181, "symmetry": "A", "allowed_in": "Raman", "gruneisen_parameter": 1.39, "slope_cm-1_per_GPa": 3.7, "kinetic_energy_and_motion": "As 100%"}, {"frequency_cm-1": 199, "symmetry": "E", "allowed_in": "Raman and infrared", "gruneisen_parameter": 1.25, "slope_cm-1_per_GPa": 3.6, "kinetic_energy_and_motion": "As 57%, Cd 33%"}, {"frequency_cm-1": 201, "symmetry": "A", "allowed_in": "Raman", "gruneisen_parameter": 1.06, "slope_cm-1_per_GPa": 3.1, "kinetic_energy_and_motion": "As 100%"}, {"frequency_cm-1": 213, "symmetry": "A", "allowed_in": "Raman", "gruneisen_parameter": 1.26, "slope_cm-1_per_GPa": 3.9, "kinetic_energy_and_motion": "As 100%"}, {"frequency_cm-1": 220, "symmetry": "B", "allowed_in": "Raman and infrared", "gruneisen_parameter": 1.07, "slope_cm-1_per_GPa": 3.4, "kinetic_energy_and_motion": "As 55%, Cd 28%, Ge 17%"}, {"frequency_cm-1": 240, "symmetry": "B", "allowed_in": "Raman and infrared", "gruneisen_parameter": 1.33, "slope_cm-1_per_GPa": 4.7, "kinetic_energy_and_motion": "As 53%, Ge 47%; stretches Ge–As"}, {"frequency_cm-1": 247, "symmetry": "E", "allowed_in": "Raman and infrared", "gruneisen_parameter": 1.4, "slope_cm-1_per_GPa": 5.1, "kinetic_energy_and_motion": "Ge 56%, As 43%; stretches Ge–As"}, {"frequency_cm-1": 265, "symmetry": "E", "allowed_in": "Raman and infrared", "gruneisen_parameter": 1.22, "slope_cm-1_per_GPa": 4.7, "kinetic_energy_and_motion": "Ge 54%, As 44%; stretches Ge–As"}, {"frequency_cm-1": 275, "symmetry": "B", "allowed_in": "Raman and infrared", "gruneisen_parameter": 1.43, "slope_cm-1_per_GPa": 5.8, "kinetic_energy_and_motion": "Ge 51%, As 48%; stretches Ge–As"}, {"frequency_cm-1": 440, "symmetry": "E", "allowed_in": "Raman and infrared", "gruneisen_parameter": 2.04, "slope_cm-1_per_GPa": 13.2, "kinetic_energy_and_motion": "Be 93%; stretches Be–As"}, {"frequency_cm-1": 470, "symmetry": "B", "allowed_in": "Raman and infrared", "gruneisen_parameter": 1.65, "slope_cm-1_per_GPa": 11.4, "kinetic_energy_and_motion": "Be 91%; stretches Be–As"}], "bulk_modulus_GPa": 68, "percent_change_of_axes_for_1_percent_of_volume": {"a": 0.34, "c": 0.32}}, "structure": {"cell": {"a": 5.66, "c": 11.203}, "sites": [["Be", "2a", 0, 0, 0], ["Cd", "2c", 0, 0.5, 0.25], ["Ge", "2b", 0, 0, 0.5], ["Ge", "2d", 0, 0.5, 0.75], ["As", "8g", 0.2254, 0.2497, 0.8849]], "relaxed_in": "r²SCAN", "starting_structure": "a calculated one from the Open Quantum Materials Database"}, "ground_state": {"method": "r²SCAN", "program": "dft", "energy_above_hull_meV_per_atom": 39, "magnetic_order": "none"}, "notes_on_the_results": {"notes": ["A separate calculation of its harmonic spectrum, by frozen waves, found no imaginary mode at its own wavevectors.", "The remaining notes are on the crystal's structure and ground state.", "At its size, the gap in r²SCAN is typically 20 to 40% too narrow, by our tests, and can be under half the real one."]}, "run_times": {"this_property": ["r²SCAN relaxation in a fixed cell, 5 runs (8 atoms, 200 k-points): from 7 s (2 steps) to 13 s (3 steps) on 16 vCPUs (AMD EPYC), summing to 49 s.", "r²SCAN DFPT Γ-point phonons with their ground state (8 atoms, 200 k-points): 33 s on 16 vCPUs (AMD EPYC).", "r²SCAN DFPT Γ-point phonons with their ground state, 2 runs (8 atoms, 200 k-points): 1.7 to 4.4 min each on 4 vCPUs.", "Together these used 46 vCPU-minutes."]}}